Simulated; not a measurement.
{"material": "amorphous SiO₂/largely crystalline HfO₂ with an oxide layer of 75% Ti and 25% Mg", "family": "dipole layers between amorphous silica and largely crystalline hafnia", "design": {"dopant": "Mg", "codopant": "Ti", "share": 75}, "added_cations_1e14_per_cm2": {"Mg": 1.81, "Ti": 5.44}, "method": "Learned potentials made this structure. NEP89 quenched the two films, and PET-MAD relaxed them, and then, with every mass set to 25 u, melted the middle of the stack at 5000 K, held it at 3200 K for 4.5 ps, cooled it to 1400 K in 9 ps and then to 100 K, and relaxed it. r²SCAN at 500 eV (PAW, Γ point, dipole correction) then relaxed it for up to 12 steps, towards 0.12 eV/Å. Atoms tagged 0 stayed where the potentials put them, and those tagged 2 moved as one body. The undoped stacks' and crystalline oxides' values were calculated beforehand in the DFT code, with the same PAW files. A threshold shift is the vacuum step of a blank, which is the same stack with a layer of HfO₂, less this stack's.", "check_against_measurements": "This method missed its check: for six elements, differences between mean shifts were 0.32 V off, where 0.25 was allowed and predicting no change gives 0.44. That supports a large change's direction, and not its size. The other quantities are unchecked. Measured with Ti alone, in other stacks: about +0.25 V for 1 nm of its oxide (Maeng et al., Applied Physics Letters 96, 082905, 2010).", "limits": "There is no silicon channel, gate metal or fixed charge, and the layer was put at the interface by hand. The potentials have no explicit long-range electrostatics. PET-MAD's energies favour large dipoles more than r²SCAN's do, so it probably exaggerates differences between layers. The slab's free faces can set its gap. The melt's height is fixed by an assumed volume for each oxide, which the added thickness mostly repeats.", "note": "This is one small glass. Its step scatters from glass to glass by 0.6 to 1.2 V, depending on the layer, so only the mean of many is a prediction. A state's shares are as the DFT code divides it among the atoms, and another division would give other shares.", "zero_of_the_shifts": "The blank only adds HfO₂ to HfO₂, which should shift nothing, yet its vacuum step lies 0.26 ± 0.05 V from that of the stack with no layer, for an unknown cause. So the zero of these shifts is unsure by about that much, and those from the blank were mostly more negative than the measured ones. This layer's mean shift is negative from the blank and positive from the stack with no layer, so the calculation doesn't show which way it moves a threshold.", "threshold_shift_of_all_cells_V": {"mean": -0.209, "standard_error": 0.064, "cells": 125, "mean_from_the_stack_with_no_layer": 0.057}, "r2SCAN": {"vacuum_step_hafnia_less_silica_eV": 0.89, "slab_gap_eV": 3.03, "highest_filled_state_shares": {"Si": 0.0, "O": 0.95, "Hf": 0.04, "Ti": 0.0, "Mg": 0.0}, "lowest_empty_state_shares": {"Si": 0.01, "O": 0.22, "Hf": 0.04, "Ti": 0.73, "Mg": 0.0}, "threshold_shift_V": -1.286, "largest_force_left_eV_per_angstrom": 0.105, "dopants": {"Mg": {"effective_coordination_number": 4.47, "oxygen_bond_angstrom": 2.057, "share_of_its_oxygens_on_Si": 0.56, "share_of_its_oxygens_on_Hf": 0.56}, "Ti": {"effective_coordination_number": 4.14, "oxygen_bond_angstrom": 1.854, "share_of_its_oxygens_on_Si": 0.27, "share_of_its_oxygens_on_Hf": 0.73}}, "Si_O_Si_bridges": 40, "oxygens_on_one_Si": 16, "O_O_bonds": 0}, "structure_from_the_learned_potentials": {"cell_angstrom": [10.5, 10.5, 30.0], "elements": "Si O O Si Si Si Si O O Si Si O Si O O O O O O Si O O Si O O O O Si O Si O Si O O O O O O Si O O O Si O Si O Si Si O Si O Si Si O O Si O O O O O O O Si O Si O O O O O O O O O O Hf O O O O O O Hf Hf O Hf Hf Hf Hf O Hf O O Hf Hf Hf O O O O O O Hf Hf O O O O O O O Hf O O Hf O O O O O Hf O Hf O O O O O O O Hf O Hf O Hf Hf O O O Hf O Hf Hf O O O O Ti Ti O Ti O O Ti O Mg O O O O O O Ti Ti Mg", "tags": "1110011111001010100011011001101010001010101110000111001010011011011101011112112112111111121112112111212211211121221112212111221212211211211122111111111111111111111111", "positions_angstrom": [[1.863, 3.162, 13.966], [3.619, 4.392, 10.844], [3.362, 8.771, 12.035], [3.596, 3.694, 6.816], [5.059, 10.08, 8.636], [4.366, 5.223, 12.156], [1.329, 4.141, 18.346], [9.169, 9.49, 12.184], [0.36, 5.578, 14.995], [1.775, 8.672, 12.183], [6.963, 6.134, 8.403], [6.933, 4.547, 8.694], [10.092, 0.12, 11.527], [4.485, 0.013, 5.425], [6.692, 8.568, 18.125], [4.47, 0.942, 7.94], [5.431, 2.258, 14.924], [0.477, 1.61, 8.083], [4.698, 9.013, 7.488], [1.615, 8.083, 7.275], [7.201, 2.36, 12.993], [10.204, 6.066, 9.529], [4.222, 6.594, 6.769], [1.318, 5.219, 11.359], [9.22, 4.033, 13.13], [10.227, 4.294, 7.425], [6.672, 10.283, 8.802], [4.626, 9.608, 11.532], [4.034, 4.901, 19.817], [5.058, 1.201, 6.422], [8.15, 3.561, 10.861], [3.952, 9.093, 6.024], [10.04, 0.04, 9.922], [4.401, 7.62, 5.488], [2.312, 8.982, 6.065], [0.42, 6.954, 7.202], [9.873, 6.67, 12.152], [8.428, 6.353, 7.701], [4.218, 3.107, 9.808], [5.656, 6.439, 7.511], [1.199, 10.293, 12.015], [4.059, 3.789, 8.363], [1.972, 3.824, 10.855], [3.033, 2.19, 10.42], [7.217, 3.257, 9.598], [4.502, 2.638, 5.972], [7.608, 0.792, 7.903], [0.862, 3.185, 7.9], [8.03, 2.126, 8.775], [6.437, 7.237, 11.205], [9.602, 1.597, 12.007], [0.385, 6.442, 10.935], [9.959, 5.845, 7.941], [2.048, 3.235, 6.8], [7.338, 6.993, 12.493], [10.395, 0.1, 8.336], [7.056, 7.071, 9.721], [1.39, 3.783, 9.327], [3.802, 5.15, 6.167], [4.249, 9.992, 9.999], [1.719, 3.035, 12.317], [8.996, 0.065, 7.474], [2.769, 3.609, 17.807], [6.184, 3.275, 13.889], [0.916, 9.347, 8.076], [8.577, 2.846, 12.26], [5.743, 2.716, 10.101], [5.964, 8.765, 11.377], [6.688, 1.162, 6.587], [1.218, 7.853, 10.886], [2.917, 7.122, 7.683], [5.284, 6.128, 11.224], [3.952, 7.361, 21.387], [1.283, 3.761, 19.973], [9.245, 9.769, 19.875], [6.792, 0.148, 24.575], [3.62, 2.731, 16.08], [6.478, 3.451, 20.142], [8.722, 5.924, 22.934], [0.113, 3.32, 17.633], [4.553, 1.848, 17.651], [9.986, 3.884, 22.193], [8.675, 5.336, 16.391], [8.118, 3.936, 19.146], [2.362, 6.505, 14.736], [5.112, 3.999, 12.898], [3.047, 0.691, 18.771], [5.083, 6.581, 20.059], [0.27, 2.232, 21.232], [5.32, 5.724, 23.444], [1.154, 7.831, 20.269], [5.64, 2.224, 21.671], [3.926, 10.273, 20.528], [3.632, 9.316, 23.402], [5.743, 9.76, 19.609], [10.368, 5.854, 21.529], [7.659, 7.502, 22.228], [0.429, 10.448, 15.411], [7.029, 3.336, 17.576], [0.471, 2.918, 14.729], [6.704, 4.726, 24.418], [1.879, 9.622, 18.032], [0.424, 7.425, 22.698], [5.552, 9.767, 23.384], [1.933, 7.589, 18.511], [6.607, 8.116, 20.511], [7.466, 2.591, 22.485], [6.311, 5.929, 21.683], [9.124, 7.492, 20.835], [1.237, 5.732, 18.08], [2.044, 2.387, 22.319], [2.059, 1.332, 16.868], [2.796, 0.459, 22.147], [6.118, 7.795, 23.554], [3.37, 6.042, 13.038], [8.124, 7.338, 19.028], [9.598, 7.761, 17.889], [6.438, 0.18, 21.767], [4.678, 4.011, 22.421], [4.484, 9.881, 18.066], [3.566, 6.456, 23.946], [2.953, 4.0, 21.352], [5.488, 8.845, 14.299], [9.92, 6.995, 16.113], [8.601, 9.182, 22.846], [9.945, 0.716, 22.29], [8.957, 0.776, 17.349], [8.957, 2.311, 24.524], [6.392, 6.856, 16.16], [1.893, 5.55, 21.912], [4.512, 1.202, 22.971], [10.474, 1.684, 16.357], [6.809, 0.844, 19.134], [8.234, 0.84, 23.405], [3.925, 7.418, 18.632], [10.288, 9.123, 21.571], [8.358, 3.967, 23.619], [9.259, 5.423, 19.706], [1.55, 0.89, 20.265], [4.076, 2.359, 20.221], [2.516, 7.583, 22.702], [1.511, 9.514, 22.45], [5.022, 3.536, 18.636], [5.263, 8.533, 16.488], [3.559, 10.061, 15.44], [2.839, 1.887, 14.204], [8.752, 2.566, 15.565], [6.787, 5.73, 18.663], [1.876, 9.756, 16.134], [8.834, 7.867, 12.975], [4.663, 0.415, 12.488], [5.107, 0.0, 14.48], [6.195, 10.464, 15.969], [2.676, 4.286, 14.832], [6.654, 5.179, 16.443], [1.473, 8.027, 13.611], [2.823, 1.234, 12.24], [9.191, 2.302, 19.843], [4.918, 4.37, 16.69], [8.949, 7.96, 14.738], [1.304, 7.855, 16.287], [7.01, 4.403, 14.712], [3.747, 7.295, 15.811], [9.359, 4.172, 14.945], [8.608, 0.683, 19.099], [7.132, 1.601, 16.515]]}, "structure_after_r2SCAN": {"cell_angstrom": [10.5, 10.5, 30.0], "elements": "Si O O Si Si Si Si O O Si Si O Si O O O O O O Si O O Si O O O O Si O Si O Si O O O O O O Si O O O Si O Si O Si Si O Si O Si Si O O Si O O O O O O O Si O Si O O O O O O O O O O Hf O O O O O O Hf Hf O Hf Hf Hf Hf O Hf O O Hf Hf Hf O O O O O O Hf Hf O O O O O O O Hf O O Hf O O O O O Hf O Hf O O O O O O O Hf O Hf O Hf Hf O O O Hf O Hf Hf O O O O Ti Ti O Ti O O Ti O Mg O O O O O O Ti Ti Mg", "tags": "1110011111001010100011011001101010001010101110000111001010011011011101011112112112111111121112112111212211211121221112212111221212211211211122111111111111111111111111", "positions_angstrom": [[1.77, 3.02, 13.959], [3.616, 4.341, 10.85], [3.318, 8.583, 11.909], [3.596, 3.694, 6.816], [5.059, 10.08, 8.636], [4.383, 5.118, 12.188], [1.226, 3.772, 18.311], [9.19, 9.371, 12.175], [0.266, 5.339, 14.948], [1.74, 8.566, 12.166], [6.963, 6.134, 8.403], [6.933, 4.547, 8.694], [10.09, 0.023, 11.523], [4.485, 0.013, 5.425], [6.66, 8.202, 18.082], [4.47, 0.942, 7.94], [5.359, 1.975, 14.83], [0.477, 1.61, 8.083], [4.698, 9.013, 7.488], [1.615, 8.083, 7.275], [7.146, 2.174, 12.898], [10.169, 6.004, 9.533], [4.222, 6.594, 6.769], [1.338, 5.194, 11.355], [9.168, 3.872, 13.144], [10.227, 4.294, 7.425], [6.672, 10.283, 8.802], [4.559, 9.488, 11.49], [3.977, 4.458, 19.786], [5.058, 1.201, 6.422], [8.131, 3.512, 10.869], [3.952, 9.093, 6.024], [10.047, -0.002, 9.914], [4.401, 7.62, 5.488], [2.312, 8.982, 6.065], [0.42, 6.954, 7.202], [9.821, 6.513, 12.176], [8.428, 6.353, 7.701], [4.203, 3.078, 9.8], [5.656, 6.439, 7.511], [1.195, 10.2, 12.008], [4.059, 3.789, 8.363], [1.961, 3.786, 10.861], [3.015, 2.153, 10.398], [7.204, 3.249, 9.595], [4.502, 2.638, 5.972], [7.608, 0.792, 7.903], [0.862, 3.185, 7.9], [8.03, 2.126, 8.775], [6.424, 7.175, 11.222], [9.582, 1.496, 11.981], [0.333, 6.365, 10.95], [9.959, 5.845, 7.941], [2.048, 3.235, 6.8], [7.32, 6.963, 12.514], [10.395, 0.1, 8.336], [7.046, 7.035, 9.737], [1.39, 3.783, 9.327], [3.802, 5.15, 6.167], [4.221, 9.961, 9.973], [1.661, 2.974, 12.298], [8.996, 0.065, 7.474], [2.656, 3.244, 17.745], [6.128, 3.03, 13.853], [0.916, 9.347, 8.076], [8.532, 2.721, 12.236], [5.731, 2.688, 10.073], [5.924, 8.696, 11.334], [6.688, 1.162, 6.587], [1.098, 7.805, 10.876], [2.917, 7.122, 7.683], [5.313, 6.022, 11.262], [3.893, 6.9, 21.366], [1.197, 3.341, 19.922], [9.128, 9.325, 19.835], [6.711, -0.309, 24.532], [3.528, 2.419, 16.056], [6.438, 3.01, 20.103], [8.641, 5.468, 22.892], [-0.02, 2.98, 17.599], [4.457, 1.476, 17.568], [9.905, 3.427, 22.151], [8.598, 5.039, 16.393], [8.082, 3.473, 19.094], [2.277, 6.298, 14.732], [5.09, 3.847, 12.888], [2.991, 0.306, 18.726], [5.008, 6.138, 20.024], [0.187, 1.773, 21.199], [5.238, 5.268, 23.402], [1.104, 7.468, 20.224], [5.554, 1.796, 21.644], [3.847, 9.847, 20.478], [3.551, 8.859, 23.36], [5.681, 9.333, 19.604], [10.276, 5.392, 21.514], [7.577, 7.046, 22.186], [0.377, 10.144, 15.314], [6.971, 2.94, 17.527], [0.402, 2.691, 14.728], [6.623, 4.269, 24.376], [1.843, 9.248, 17.956], [0.343, 6.969, 22.656], [5.471, 9.31, 23.342], [1.861, 7.232, 18.472], [6.543, 7.664, 20.458], [7.385, 2.134, 22.442], [6.238, 5.471, 21.633], [9.061, 7.043, 20.806], [1.162, 5.366, 18.056], [1.963, 1.931, 22.277], [1.945, 0.977, 16.847], [2.715, 0.003, 22.104], [6.036, 7.338, 23.512], [3.373, 5.912, 13.069], [8.067, 6.924, 19.01], [9.554, 7.376, 17.91], [6.356, -0.277, 21.725], [4.597, 3.555, 22.379], [4.45, 9.51, 18.025], [3.484, 5.999, 23.904], [2.869, 3.554, 21.304], [5.368, 8.575, 14.2], [9.821, 6.709, 16.092], [8.52, 8.725, 22.803], [9.864, 0.259, 22.247], [8.902, 0.429, 17.277], [8.876, 1.855, 24.481], [6.251, 6.52, 16.107], [1.812, 5.094, 21.87], [4.431, 0.745, 22.928], [10.4, 1.355, 16.285], [6.722, 0.435, 19.116], [8.153, 0.384, 23.363], [3.841, 7.049, 18.654], [10.208, 8.678, 21.539], [8.277, 3.51, 23.577], [9.16, 4.984, 19.676], [1.479, 0.478, 20.206], [4.012, 1.923, 20.157], [2.434, 7.126, 22.66], [1.43, 9.058, 22.408], [4.99, 3.107, 18.616], [5.246, 8.269, 16.462], [3.491, 9.895, 15.382], [2.726, 1.722, 14.154], [8.681, 2.226, 15.476], [6.711, 5.316, 18.577], [1.819, 9.449, 16.056], [8.846, 7.763, 13.012], [4.56, 0.261, 12.48], [5.043, -0.269, 14.429], [6.161, 10.143, 15.913], [2.61, 4.107, 14.833], [6.551, 4.865, 16.482], [1.466, 7.904, 13.593], [2.785, 1.166, 12.211], [9.114, 1.832, 19.797], [4.848, 4.012, 16.689], [8.878, 7.79, 14.779], [1.19, 7.539, 16.239], [6.97, 4.098, 14.731], [3.627, 7.143, 15.816], [9.254, 3.892, 14.965], [8.515, 0.237, 19.024], [7.109, 1.268, 16.43]]}, "run_times": ["melt and quench of 2 cells with the learned potential PET-MAD, 64 runs (166 atoms): 2,293 to 5,733 s each on 4 vCPUs (AMD EPYC, Intel Xeon).", "r²SCAN relaxation, 127 runs (166 atoms): 90 to 1,188 s each on 16 vCPUs (AMD EPYC, Intel Xeon).", "HSE06 single point, 4 runs (166 atoms): 429 to 590 s each on 16 vCPUs (AMD EPYC)."]}